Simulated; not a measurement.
{"material": "amorphous Sb₂₄S₇₆", "family": "infrared chalcogenide glasses", "design": {"base": "S", "second": "Sb", "second_percent": 24, "third": null, "third_percent": 0, "fourth": null, "fourth_percent": 0}, "nominal_atomic_percent": {"S": 76.0, "Sb": 24.0}, "method": "One cell of this glass. A learned potential (a NEP) made a melt of about 100 atoms at 1400 K. The DFT code then cooled it on r²SCAN+rVV10's own forces, from 1200 to 300 K at 14 K/ps under 0.3 GPa, at Γ, with large-core PAW datasets, a cutoff of 300 eV, a smearing of 0.15 eV, steps of 7 fs and a loose convergence of the electrons. It then relaxed the atoms and the volume at 0 K, with its usual datasets. One cell's values scatter about the glass's. The load was chosen to bring six trial glasses near their measured densities when a learned potential cooled them. So fast a quench leaves more disorder than a real glass has, and the composition may really crystallise or unmix. The DFT code calculated the cells in r²SCAN+rVV10 at Γ, without spin. A cell counts as relaxed if no force is over 0.15 eV/Å. A learned potential proposes how the ions follow a strain or a field, and directions in which it slides are pinned. That can leave one cell's modulus a fifth too high. The moduli are Voigt's averages, an upper bound. Neighbours are counted within 0.4 Å of the sum of their covalent radii but not across four-membered rings, and their means are over the atoms. The mean bond length averages each kind of bond's median. The formation energy is from the elements' crystals, in the same build and at the same cutoff but on their own k-meshes, with no correction. The electrons' responses are plain r²SCAN's. ε∞ and the Born charges are by perturbation theory, on a shifted 2×2×2 mesh. The spectrum is the DFT code's, of independent electrons on a 2×2×2 mesh, with the empty bands raised by HSE06's shift. Tauc's line is fitted where α is 100,000 to 400,000 per cm. The index is at 1550 nm, from that spectrum alone. The index leaves out the defects' absorption, below the Tauc gap or under 0.25 eV in r²SCAN. From that cut up to the foot of the range of Tauc's fit, or to 0.2 eV above the cut if that is higher, ε₂ is capped by a curve of Tauc's form, (1 − cut/E)², which is scaled to meet the spectrum there, so that ε₂ falls to zero with no step. That shape is a choice. The cut, and the share of ε₂ that the cap keeps, are the whole glass's. A nearly gapless cell's index can be a fifth from the others'.", "check_against_measurements": "None of these values has been checked against measurements.", "atoms_in_the_cell": {"S": 76, "Sb": 24}, "density_g_per_cm3": 3.133, "youngs_modulus_gpa": null, "mean_coordination": 2.26, "mean_bond_length_angstrom": 2.332, "formation_energy_ev_per_atom": -0.095, "static_dielectric_constant": 9.273, "refractive_index": 2.393, "tauc_gap_ev": 2.103, "bulk_modulus_gpa": null, "shear_modulus_gpa": null, "electronic_dielectric_constant": 5.971, "hse06_gap_between_levels_at_gamma_ev": 2.103, "failures": [], "structure_relaxed_by_dft": {"cubic_cell_side_angstrom": 14.162, "positions_angstrom": {"S": [[7.061, 5.256, 0.141], [2.846, 2.987, 4.732], [7.326, 11.557, 11.205], [1.054, 11.82, 3.604], [8.06, 2.093, 10.086], [0.006, 5.298, 3.726], [5.426, 8.038, 10.085], [10.668, 0.941, 7.469], [2.329, 6.629, 8.399], [6.01, 11.12, 8.463], [1.057, 9.812, 8.472], [9.495, 9.079, 13.302], [12.505, 3.851, 12.005], [11.871, 8.582, 9.786], [1.951, 4.69, 9.024], [12.565, 4.326, 8.681], [3.684, 5.635, 13.893], [11.009, 6.031, 4.645], [9.929, 6.369, 8.31], [6.558, 3.26, 9.337], [10.585, 3.156, 12.249], [6.363, 6.532, 11.205], [4.536, 1.728, 4.405], [0.517, 11.628, 5.617], [10.506, 4.451, 8.758], [13.661, 11.019, 2.531], [3.71, 13.419, 7.319], [2.864, 0.789, 10.422], [4.971, 12.078, 2.947], [7.844, 9.992, 5.556], [9.022, 5.665, 13.828], [0.18, 11.785, 11.083], [5.439, 2.089, 8.043], [2.557, 11.516, 0.742], [12.499, 12.344, 8.264], [2.41, 0.447, 1.985], [10.425, 2.437, 1.736], [7.934, 8.934, 0.436], [3.765, 11.505, 11.48], [10.201, 9.824, 2.903], [13.936, 7.342, 14.079], [10.26, 13.632, 10.899], [4.918, 13.894, 13.568], [8.158, 12.039, 13.0], [7.408, 0.45, 2.272], [13.093, 8.508, 12.667], [10.486, 12.565, 4.766], [0.558, 4.91, 5.658], [7.662, 2.083, 13.446], [9.678, 10.844, 8.58], [7.141, 1.123, 11.702], [3.045, 8.999, 3.228], [13.282, 8.166, 6.069], [4.923, 8.245, 6.494], [1.588, 4.773, 11.04], [1.37, 10.113, 14.026], [6.514, 8.28, 3.034], [10.074, 7.564, 9.991], [13.314, 1.071, 0.243], [0.3, 1.777, 7.344], [6.838, 13.464, 5.48], [9.97, 11.106, 13.262], [12.532, 5.912, 0.502], [6.076, 2.875, 4.963], [2.505, 2.426, 13.431], [12.46, 12.486, 1.794], [8.488, 4.344, 3.621], [13.685, 1.532, 3.874], [9.453, 7.296, 5.163], [3.401, 6.984, 3.322], [13.293, 7.527, 10.771], [6.596, 3.797, 3.107], [9.685, 2.655, 3.607], [13.583, 13.233, 0.168], [9.427, 4.852, 11.983], [13.258, 4.154, 13.896]], "Sb": [[4.775, 6.518, 8.232], [8.458, 12.84, 9.35], [8.933, 7.731, 2.565], [2.721, 13.527, 12.511], [5.527, 6.701, 4.592], [12.854, 3.43, 6.362], [12.864, 7.423, 3.776], [7.42, 12.38, 3.347], [4.282, 1.612, 0.819], [11.954, 0.389, 9.478], [4.883, 0.03, 9.341], [9.16, 0.547, 0.604], [4.511, 10.153, 1.511], [10.316, 10.081, 5.354], [3.748, 4.048, 12.049], [0.776, 2.254, 1.83], [7.743, 9.437, 7.956], [5.208, 11.79, 6.193], [5.633, 7.134, 13.497], [1.859, 10.01, 11.564], [1.298, 9.296, 6.082], [1.458, 1.005, 5.294], [12.186, 13.655, 6.064], [0.861, 12.241, 8.753]]}}, "notes_on_the_results": {"why_null": "Values of youngs_modulus_gpa, bulk_modulus_gpa and shear_modulus_gpa that aren't known to be sound are left out."}, "run_times": ["melt and quench on a learned NEP in LAMMPS, and an anneal on PET-MAD-S 1.6, of which only 4 hot melts are used here, 6 runs (100 atoms): 1,241 to 1,599 s each on 4 vCPUs (AMD EPYC).", "r²SCAN+rVV10 dynamics in the DFT code, for one of a quench's four stages, 16 runs (100 atoms): 232 to 400 s each on one H100.", "r²SCAN+rVV10 relaxation, 4 runs (100 atoms): 52 to 102 s each on 8 vCPUs (Intel Xeon).", "r²SCAN optical spectrum and HSE06 levels in the DFT code, 4 runs (100 atoms): 67 to 159 s each on 16 vCPUs (AMD EPYC, Intel Xeon).", "r²SCAN+rVV10 elastic constants in the DFT code, with the ions' moves proposed by the learned potential PET-MAD-S 1.6, 3 runs (100 atoms): 157 to 206 s each on 16 vCPUs (AMD EPYC, Intel Xeon).", "r²SCAN response to a field in the DFT code, 4 runs (100 atoms): 14 to 21 s each on one H100.", "r²SCAN+rVV10 force constants in the DFT code, along moves proposed by the learned potential PET-MAD-S 1.6, 4 runs (100 atoms): 105 to 242 s each on 16 vCPUs (AMD EPYC, Intel Xeon).", "elastic constants in the DFT code, with no result: 215 s on 16 vCPUs (AMD EPYC)."]}